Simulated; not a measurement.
{"material": "amorphous SiO₂/largely crystalline HfO₂ with an oxide layer of 50% Rb and 50% Tb", "family": "dipole layers between amorphous silica and largely crystalline hafnia", "design": {"dopant": "Rb", "codopant": "Tb", "share": 50}, "added_cations_1e14_per_cm2": {"Rb": 3.63, "Tb": 3.63}, "method": "Learned potentials made this structure. NEP89 quenched the two films, and PET-MAD relaxed them, and then, with every mass set to 25 u, melted the middle of the stack at 5000 K, held it at 3200 K for 4.5 ps, cooled it to 1400 K in 9 ps and then to 100 K, and relaxed it. r²SCAN in our DFT code at 500 eV (PAW, Γ point, dipole correction) then relaxed it for up to 12 steps, towards 0.12 eV/Å. Atoms tagged 0 stayed where the potentials put them, and those tagged 2 moved as one body. The undoped stacks' and crystalline oxides' values were calculated beforehand in our DFT code, with the same PAW files. A threshold shift is the vacuum step of a blank, which is the same stack with a layer of HfO₂, less this stack's. The learned potential is poor for open 4f shells, so it melted Y in place of Tb, and only the DFT relaxation tells the two apart. There Tb is trivalent, with its 4f electrons held in the core, so their levels are left out of the gap.", "check_against_measurements": "This method missed its check: for six elements, differences between mean shifts were 0.32 V off, where 0.25 was allowed and predicting no change gives 0.44. That supports a large change's direction, and not its size. The other quantities are unchecked. No measured shift was compared for Rb. No measured shift was compared for Tb.", "limits": "There is no silicon channel, gate metal or fixed charge, and the layer was put at the interface by hand. The potentials have no explicit long-range electrostatics. PET-MAD's energies favour large dipoles more than r²SCAN's do, so it probably exaggerates differences between layers. The slab's free faces can set its gap. The melt's height is fixed by an assumed volume for each oxide, which the added thickness mostly repeats.", "note": "This is one small glass. Its step scatters from glass to glass by 0.6 to 1.2 V, depending on the layer, so only the mean of many is a prediction. A state's shares are as our DFT code divides it among the atoms, and another division would give other shares.", "caution": "Some of these results are doubtful; see the notes after them.", "zero_of_the_shifts": "The blank only adds HfO₂ to HfO₂, which should shift nothing, yet its vacuum step lies 0.26 ± 0.05 V from that of the stack with no layer, for an unknown cause. So the zero of these shifts is unsure by about that much, and those from the blank were mostly more negative than the measured ones.", "threshold_shift_of_all_cells_V": {"mean": -1.155, "standard_error": 0.095, "cells": 125, "mean_from_the_stack_with_no_layer": -0.887}, "r2SCAN": {"vacuum_step_hafnia_less_silica_eV": 0.204, "slab_gap_eV": 3.55, "highest_filled_state_shares": {"O": 0.94, "Si": 0.0, "Hf": 0.04, "Tb": 0.01, "Rb": 0.01}, "lowest_empty_state_shares": {"O": 0.66, "Si": 0.28, "Hf": 0.01, "Tb": 0.01, "Rb": 0.04}, "threshold_shift_V": -1.231, "largest_force_left_eV_per_angstrom": 0.096, "dopants": {"Rb": {"effective_coordination_number": 5.79, "oxygen_bond_angstrom": 2.918, "share_of_its_oxygens_on_Si": 0.46, "share_of_its_oxygens_on_Hf": 0.54}, "Tb": {"effective_coordination_number": 4.98, "oxygen_bond_angstrom": 2.234, "share_of_its_oxygens_on_Si": 0.2, "share_of_its_oxygens_on_Hf": 0.8}}, "Si_O_Si_bridges": 45, "oxygens_on_one_Si": 5, "O_O_bonds": 0}, "structure_from_the_learned_potentials": {"cell_angstrom": [10.5, 10.5, 29.0], "elements": "O Si O Si O O O O O O Si O Si O O O O Si O Si O O O Si O O Si O O O O Si Si Si O O Si O Si O O O O O O O Si Si Si O Si O Si Si O Si O O O O Si O Si Si O O O O O O Si O O Hf O O O O O O O Hf O O Hf O O Hf Hf Hf Hf O O O O O Hf O O O O O Hf O Hf Hf Hf O Hf O Hf Hf O O O Hf O Hf Hf O O O O Hf O O O O O O Hf O O Hf O O Hf O O Hf Hf O O O Tb Rb Rb Tb Rb O O O O Tb O Tb O Rb O O", "tags": "1000110001011011010110111001100111110001110011100010011110000100000001001121121222111222111222112121122121211221121121122122122221122211211222111111111111111111", "positions_angstrom": [[1.025, 3.514, 9.906], [8.499, 0.38, 6.266], [6.005, 5.307, 7.858], [9.253, 5.872, 6.801], [7.026, 2.326, 11.894], [6.92, 3.944, 9.854], [2.183, 1.842, 8.047], [8.112, 10.235, 7.709], [0.698, 2.908, 6.126], [6.27, 9.052, 9.324], [9.8, 2.844, 6.974], [9.271, 6.381, 10.627], [0.988, 2.048, 9.14], [5.594, 0.103, 7.24], [2.874, 3.55, 11.706], [9.042, 0.946, 11.214], [1.512, 9.627, 7.716], [6.22, 8.745, 10.932], [10.091, 1.973, 8.31], [9.349, 7.522, 9.51], [4.354, 3.856, 9.568], [7.318, 10.379, 5.254], [6.835, 1.058, 9.557], [4.039, 4.464, 11.033], [6.725, 10.117, 11.689], [7.854, 5.862, 5.969], [1.434, 7.113, 5.952], [0.487, 10.315, 12.7], [2.757, 8.28, 9.688], [1.994, 0.681, 5.686], [9.397, 4.352, 7.34], [1.736, 6.229, 13.159], [0.095, 0.937, 11.674], [1.241, 3.702, 11.513], [0.142, 1.332, 15.481], [4.667, 8.459, 11.4], [5.011, 2.874, 6.051], [5.503, 6.865, 5.751], [4.252, 7.87, 5.759], [7.018, 7.398, 11.302], [2.283, 7.501, 12.205], [1.048, 0.934, 10.315], [9.069, 6.907, 8.065], [4.816, 9.271, 5.043], [9.568, 8.983, 9.846], [3.736, 6.013, 10.733], [6.838, 3.893, 11.484], [2.5, 8.381, 8.107], [2.096, 2.129, 6.442], [8.59, 2.023, 6.244], [3.36, 7.556, 11.006], [5.71, 4.23, 5.47], [5.738, 3.947, 8.735], [8.298, 6.568, 11.965], [8.869, 7.272, 13.242], [7.452, 0.967, 11.075], [0.885, 5.123, 12.211], [1.685, 7.072, 7.571], [0.053, 6.23, 5.833], [9.991, 10.393, 5.96], [1.025, 9.971, 6.185], [7.833, 4.96, 12.194], [6.66, 10.376, 8.422], [6.28, 5.552, 6.257], [3.852, 8.416, 7.226], [5.303, 1.534, 5.169], [3.381, 3.003, 6.017], [5.571, 2.79, 7.596], [1.128, 8.597, 5.357], [0.436, 2.493, 12.255], [5.718, 0.02, 5.617], [2.946, 6.941, 5.266], [2.961, 1.615, 14.384], [9.097, 0.74, 16.461], [6.424, 9.22, 22.137], [3.465, 3.008, 19.03], [1.166, 7.904, 20.035], [6.421, 3.974, 22.138], [0.922, 2.542, 19.749], [8.174, 3.648, 23.949], [8.173, 8.899, 23.95], [4.671, 5.088, 22.432], [4.635, 0.419, 20.17], [1.075, 0.034, 20.288], [9.812, 1.267, 19.747], [9.922, 9.222, 22.134], [1.18, 1.205, 23.897], [8.172, 10.336, 22.424], [2.091, 0.949, 16.029], [2.617, 1.435, 19.876], [8.13, 3.956, 18.803], [9.925, 1.247, 21.943], [4.674, 1.205, 23.896], [2.92, 3.975, 22.139], [7.482, 1.756, 15.693], [10.416, 7.595, 17.876], [4.674, 10.335, 22.425], [6.248, 2.816, 18.537], [1.17, 3.645, 23.957], [8.177, 2.582, 20.266], [2.885, 8.224, 18.209], [6.423, 6.498, 21.947], [2.922, 7.751, 23.529], [8.188, 7.692, 19.507], [2.922, 2.498, 23.524], [5.845, 1.727, 16.709], [9.923, 2.501, 23.525], [1.308, 5.402, 20.175], [1.051, 9.134, 18.32], [1.168, 8.898, 23.951], [1.172, 5.086, 22.432], [9.981, 6.695, 19.638], [9.993, 10.482, 18.164], [2.925, 1.252, 21.937], [6.481, 0.282, 18.069], [2.927, 6.819, 19.74], [4.668, 3.646, 23.953], [6.557, 6.719, 19.882], [4.722, 4.381, 18.378], [9.926, 3.97, 22.138], [8.165, 1.208, 23.894], [2.498, 0.422, 18.141], [1.179, 6.458, 23.901], [1.171, 10.338, 22.424], [8.165, 0.04, 20.325], [2.927, 6.501, 21.944], [2.921, 9.226, 22.142], [9.922, 6.497, 21.947], [8.174, 6.457, 23.902], [8.177, 5.267, 20.364], [6.633, 1.228, 19.877], [6.421, 1.248, 21.938], [4.674, 8.895, 23.95], [6.423, 7.749, 23.529], [0.883, 6.907, 14.308], [9.184, 2.385, 17.974], [9.923, 7.754, 23.526], [4.956, 7.875, 19.596], [4.698, 5.317, 20.253], [6.42, 2.5, 23.522], [8.174, 5.087, 22.429], [4.673, 6.455, 23.906], [4.393, 0.425, 16.367], [4.938, 3.576, 16.396], [3.328, 3.61, 14.904], [9.53, 3.749, 14.452], [3.301, 7.506, 15.674], [10.409, 8.891, 14.269], [8.141, 7.156, 16.44], [5.334, 4.286, 11.989], [8.847, 9.544, 15.532], [1.994, 3.052, 16.478], [2.988, 5.441, 13.79], [1.312, 4.104, 18.311], [9.761, 5.058, 18.294], [4.492, 9.686, 18.312], [6.584, 5.42, 18.253], [3.494, 0.557, 12.023], [3.116, 5.566, 18.052], [1.411, 9.515, 16.071]]}, "structure_after_r2SCAN": {"cell_angstrom": [10.5, 10.5, 29.0], "elements": "O Si O Si O O O O O O Si O Si O O O O Si O Si O O O Si O O Si O O O O Si Si Si O O Si O Si O O O O O O O Si Si Si O Si O Si Si O Si O O O O Si O Si Si O O O O O O Si O O Hf O O O O O O O Hf O O Hf O O Hf Hf Hf Hf O O O O O Hf O O O O O Hf O Hf Hf Hf O Hf O Hf Hf O O O Hf O Hf Hf O O O O Hf O O O O O O Hf O O Hf O O Hf O O Hf Hf O O O Tb Rb Rb Tb Rb O O O O Tb O Tb O Rb O O", "tags": "1000110001011011010110111001100111110001110011100010011110000100000001001121121222111222111222112121122121211221121121122122122221122211211222111111111111111111", "positions_angstrom": [[1.016, 3.552, 9.84], [8.499, 0.38, 6.266], [6.005, 5.307, 7.858], [9.253, 5.872, 6.801], [6.968, 2.3, 11.885], [6.909, 3.926, 9.853], [2.183, 1.842, 8.047], [8.112, 10.235, 7.709], [0.698, 2.908, 6.126], [6.273, 9.041, 9.307], [9.8, 2.844, 6.974], [9.256, 6.364, 10.616], [0.986, 2.068, 9.128], [5.594, 0.103, 7.24], [2.834, 3.544, 11.653], [9.014, 0.943, 11.157], [1.512, 9.627, 7.716], [6.217, 8.722, 10.916], [10.091, 1.973, 8.31], [9.395, 7.504, 9.512], [4.346, 3.867, 9.549], [7.318, 10.379, 5.254], [6.802, 1.052, 9.553], [4.0, 4.479, 11.01], [6.718, 10.091, 11.673], [7.854, 5.862, 5.969], [1.434, 7.113, 5.952], [0.501, 10.322, 12.61], [2.785, 8.319, 9.67], [1.994, 0.681, 5.686], [9.397, 4.352, 7.34], [1.717, 6.25, 13.061], [0.066, 0.964, 11.637], [1.201, 3.721, 11.454], [0.129, 1.36, 15.227], [4.67, 8.426, 11.394], [5.011, 2.874, 6.051], [5.503, 6.865, 5.751], [4.252, 7.87, 5.759], [7.017, 7.377, 11.265], [2.21, 7.551, 12.116], [1.04, 0.961, 10.289], [9.069, 6.907, 8.065], [4.816, 9.271, 5.043], [9.716, 8.956, 9.802], [3.705, 6.022, 10.667], [6.801, 3.867, 11.484], [2.5, 8.381, 8.107], [2.096, 2.129, 6.442], [8.59, 2.023, 6.244], [3.348, 7.559, 10.984], [5.71, 4.23, 5.47], [5.738, 3.947, 8.735], [8.275, 6.53, 11.951], [8.849, 7.219, 13.226], [7.424, 0.954, 11.074], [0.859, 5.155, 12.113], [1.685, 7.072, 7.571], [0.053, 6.23, 5.833], [9.991, 10.393, 5.96], [1.025, 9.971, 6.185], [7.797, 4.935, 12.175], [6.66, 10.376, 8.422], [6.28, 5.552, 6.257], [3.852, 8.416, 7.226], [5.303, 1.534, 5.169], [3.381, 3.003, 6.017], [5.571, 2.79, 7.596], [1.128, 8.597, 5.357], [0.361, 2.537, 12.18], [5.718, 0.02, 5.617], [2.946, 6.941, 5.266], [2.936, 1.619, 14.06], [9.071, 0.818, 16.208], [6.446, 9.304, 21.827], [3.483, 3.081, 18.688], [1.171, 7.985, 19.78], [6.443, 4.058, 21.828], [0.955, 2.623, 19.428], [8.196, 3.731, 23.639], [8.196, 8.983, 23.64], [4.694, 5.172, 22.122], [4.657, 0.508, 19.844], [1.106, 0.119, 19.977], [9.838, 1.368, 19.45], [9.944, 9.306, 21.824], [1.202, 1.289, 23.587], [8.194, 10.42, 22.114], [2.093, 1.007, 15.733], [2.649, 1.524, 19.57], [8.136, 4.054, 18.502], [9.948, 1.331, 21.632], [4.696, 1.289, 23.586], [2.942, 4.059, 21.829], [7.51, 1.89, 15.385], [10.432, 7.71, 17.601], [4.696, 10.419, 22.114], [6.258, 2.912, 18.258], [1.193, 3.729, 23.647], [8.206, 2.674, 19.96], [2.891, 8.315, 17.953], [6.445, 6.582, 21.637], [2.944, 7.835, 23.218], [8.202, 7.774, 19.209], [2.944, 2.582, 23.214], [5.893, 1.839, 16.426], [9.945, 2.585, 23.215], [1.33, 5.486, 19.852], [1.074, 9.229, 18.111], [1.19, 8.982, 23.641], [1.195, 5.17, 22.121], [9.988, 6.776, 19.338], [10.027, 10.586, 17.876], [2.947, 1.336, 21.626], [6.551, 0.392, 17.749], [2.941, 6.892, 19.448], [4.69, 3.729, 23.642], [6.576, 6.802, 19.581], [4.736, 4.473, 18.075], [9.948, 4.054, 21.828], [8.188, 1.292, 23.584], [2.518, 0.499, 17.836], [1.201, 6.542, 23.59], [1.193, 10.422, 22.113], [8.192, 0.134, 20.012], [2.949, 6.585, 21.634], [2.943, 9.31, 21.832], [9.944, 6.581, 21.637], [8.196, 6.541, 23.592], [8.206, 5.353, 20.053], [6.668, 1.317, 19.577], [6.443, 1.332, 21.628], [4.696, 8.979, 23.64], [6.446, 7.833, 23.219], [0.884, 6.842, 14.259], [9.21, 2.494, 17.668], [9.945, 7.838, 23.216], [4.989, 7.956, 19.276], [4.716, 5.393, 19.94], [6.443, 2.584, 23.212], [8.197, 5.171, 22.119], [4.695, 6.539, 23.596], [4.418, 0.576, 16.065], [4.988, 3.683, 16.09], [3.419, 3.616, 14.578], [9.667, 3.938, 14.524], [3.39, 7.547, 15.461], [10.446, 8.901, 14.193], [8.149, 7.184, 16.185], [5.292, 4.274, 11.97], [8.801, 9.606, 15.326], [2.014, 3.136, 16.116], [3.054, 5.513, 13.546], [1.324, 4.192, 17.985], [9.76, 5.157, 17.962], [4.523, 9.783, 17.992], [6.6, 5.505, 17.942], [3.459, 0.505, 11.796], [3.138, 5.658, 17.74], [1.486, 9.557, 15.765]]}, "notes_on_the_results": {"known_limit": "Where our DFT code holds a lanthanide's 4f shell in the core, it uses pslibrary's PAW files with an added f projector. That projector was set by agreement with VASP, so a repeat in VASP isn't wholly independent. "}, "run_times": ["melt and quench of 2 cells with the learned potential PET-MAD, 64 runs (160 atoms): 2,003 to 4,885 s each on 4 vCPUs (AMD EPYC, Intel Xeon).", "r²SCAN relaxation in our DFT code, 125 runs (160 atoms): 117 to 984 s each on 16 vCPUs (AMD EPYC, Intel Xeon).", "HSE06 single point in our DFT code, 4 runs (160 atoms): 508 to 634 s each on 16 vCPUs (AMD EPYC)."]}